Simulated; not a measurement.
{"formula": "C14H32Br6P2Se", "space_group": "P-1", "property": "band gap", "method": {"name": "HSE06, without phonons or spin–orbit coupling, but for the values that name the coupling", "program": "dft", "known_error": ""}, "notes": ["HSE06's band edges were sought on its k-mesh, at points where the ground state's bands lie at or near their edges, and where its own levels pointed to a narrower gap. So a place that symmetry doesn't fix is usually taken from those bands, and is only rough.", "Coordinates of k are in the reciprocal axes of the conventional cell."], "structure": {"cell": {"a": 7.817, "b": 8.636, "c": 9.919, "alpha": 109.51, "beta": 91.34, "gamma": 103.74}, "sites": [["C", "2i", 0.0884, 0.3095, 0.6487], ["C", "2i", 0.2873, 0.3627, 0.6376], ["C", "2i", 0.3174, 0.975, 0.6263], ["C", "2i", 0.3248, 0.1101, 0.7738], ["C", "2i", 0.3484, 0.5476, 0.6454], ["C", "2i", 0.4146, 0.4765, 0.9501], ["C", "2i", 0.4249, 0.0777, 0.8912], ["H", "2i", 0.0203, 0.3354, 0.5643], ["H", "2i", 0.0393, 0.1745, 0.6322], ["H", "2i", 0.0559, 0.3836, 0.7531], ["H", "2i", 0.1891, 0.1106, 0.8012], ["H", "2i", 0.2361, 0.8546, 0.629], ["H", "2i", 0.2579, 0.0012, 0.5382], ["H", "2i", 0.2913, 0.5551, 0.547], ["H", "2i", 0.3173, 0.2793, 0.5353], ["H", "2i", 0.299, 0.6309, 0.7363], ["H", "2i", 0.2982, 0.4182, 0.9933], ["H", "2i", 0.3638, 0.948, 0.8861], ["H", "2i", 0.3867, 0.588, 0.9346], ["H", "2i", 0.4121, 0.1606, 0.9989], ["H", "2i", 0.4501, 0.9605, 0.6042], ["H", "2i", 0.4353, 0.9108, 0.1244], ["H", "2i", 0.4923, 0.5947, 0.6535], ["P", "2i", 0.4117, 0.3222, 0.7726], ["Se", "1a", 0, 0, 0], ["Br", "2i", 0.0538, 0.7063, 0.9741], ["Br", "2i", 0.1664, 0.1269, 0.2614], ["Br", "2i", 0.3189, 0.6493, 0.2807]], "relaxed_in": "r²SCAN+rVV10", "starting_structure": "a measured one from the Crystallography Open Database"}, "values": {"band_gap_eV": 3.14, "gap_type": "indirect", "valence_top_at": "zone-boundary point k = (0.5, 0, 0)", "conduction_bottom_at": "zone-boundary point k = (0.5, −0.5, 0)", "least_direct_gap_eV": 3.18, "least_direct_gap_at": "near k = (−0.52, 0.19, 0.13)", "band_gap_with_spin_orbit_eV": 3.1}, "ground_state": {"method": "r²SCAN+rVV10", "program": "dft", "energy_above_hull_meV_per_atom": 25, "band_gap_eV": 2.31, "magnetic_order": "none"}, "notes_on_the_results": {"notes": ["The gap with spin–orbit coupling is HSE06's, less the 0.04 eV that the coupling takes from the gap in r²SCAN on this structure."]}, "run_times": {"this_property": ["HSE06 single point with band energies (55 atoms, 18 k-points, bands at 8 k-points): 32 s on 32 vCPUs (AMD EPYC).", "r²SCAN single point, 2 runs (55 atoms): 8 s (18 k-points) and 15 s (72 k-points) on 16 vCPUs (AMD EPYC).", "r²SCAN single point with band energies, 2 runs (55 atoms, 18 k-points): 16 s (bands at 60 k-points) and 24 s (bands at 78 k-points) on 16 vCPUs (AMD EPYC).", "r²SCAN+SOC single point with band energies (55 atoms, 18 k-points, with a search for the band edges over many further k-points): 24 s on 16 vCPUs (AMD EPYC).", "Together these used 40 vCPU-minutes.", "Of these, the runs added for a study of the band edges with spin–orbit coupling (methods run: r²SCAN, r²SCAN+SOC) used 23 vCPU-minutes.", "A calculation may also rest on runs that weren't added for it."]}}